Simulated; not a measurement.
{"formula": "BaTiSiO5", "space_group": "C2/c", "property": "relaxed structure and formation energy", "method": {"name": "r²SCAN", "program": "dft", "known_error": "On oxides and halides in our tests, it missed measured formation enthalpies by 0.07 eV per atom and volumes by 1% on average. Its competing phases and elements may have used any of our builds. Put on one zero, their energies agreed within 0.13 meV per atom in nine of ten, but about one magnetic run in fifty ended in another state."}, "notes": ["A learned potential took the relaxation's first steps, and DFT finished it. No distortion of lower symmetry was looked for, except any that an order of spins or orbitals brings, so the crystal may be unstable against one.", "The hull is built from a list of measured and predicted phases of these elements, in the same method. Most of those were relaxed by a learned potential and then loosely by DFT, which in a few left the potential's cell as it was.", "In our tests the cohesive energies of 22 transition metals missed by 0.4 eV per atom on average, and a compound carries its elements' errors in proportion.", "A label such as O1 counts that element's sites, in the structure's order.", "The formation energy is relative to bcc Ba, ω-Ti (lower in r²SCAN than its usual form), diamond Si and O₂ molecules.", "Our list of phases has no other structure of this formula, so none was compared.", "The gap in r²SCAN is typically 20 to 30% too narrow, by our tests."], "structure": {"cell": {"a": 6.875, "b": 9.165, "c": 7.211, "beta": 113.52}, "sites": [["Ba", "4e", 0, 0.3342, 0.25], ["Ti", "4a", 0, 0, 0], ["Si", "4e", 0, 0.692, 0.25], ["O", "4e", 0, 0.0535, 0.25], ["O", "8f", 0.0837, 0.2029, 0.6112], ["O", "8f", 0.1923, 0.4154, 0.8966]], "relaxed_in": "r²SCAN", "before_relaxation": {"source": "a calculated one from the Alexandria database", "space_group": "C2/c", "cell": {"a": 6.96, "b": 9.258, "c": 7.299, "beta": 113.73}, "sites": [["Ba", "4e", 0, 0.3335, 0.25], ["Ti", "4a", 0, 0, 0], ["Si", "4e", 0, 0.6913, 0.25], ["O", "4e", 0, 0.0518, 0.25], ["O", "8f", 0.0825, 0.2039, 0.6105], ["O", "8f", 0.1924, 0.4166, 0.8951]]}}, "values": {"formation_energy_eV_per_atom": -3.232, "energy_above_hull_meV_per_atom": 70, "cohesive_energy_eV_per_atom": 6.43, "band_gap_eV": 2.96, "gap_is_direct": false, "least_direct_gap_eV": 2.99, "density_g_per_cm3": 4.68, "volume_Å3_per_atom": 13.02, "magnetic_order": "none", "dimensions_of_bonding": 3, "is_polar": false, "nearest_neighbours_Å": {"Si–O": 1.65, "Ti–O": 1.87, "Ba–O": 2.57}, "neighbours": {"Ba": "9 O (7 at 2.57 to 2.71 and 2 at 3.39 Å) and 1 Si at 3.28 Å [2 more O at 3.55 Å]", "Ti": "6 O (2 at 1.87, 2 at 2.02 and 2 at 2.09 Å) [TiO₆ octahedron, uneven bonds, angles 84 to 96°]", "Si": "4 O at 1.65 Å [SiO₄ tetrahedron]", "O1": "2 Ti at 1.87 Å (150° apart) and 1 Ba at 2.57 Å", "O2": "1 Si at 1.65 Å, 1 Ti at 2.02 Å (Si–O–Ti 132°) and 2 Ba at 2.65 and 2.71 Å", "O3": "1 Si at 1.65 Å, 1 Ti at 2.09 Å (Si–O–Ti 153°) and 2 Ba at 2.65 and 3.39 Å"}, "shortest_distances_of_other_pairs_Å": {"Ti–Si": 3.35, "Ba–Ti": 3.53, "Ti–Ti": 3.61}, "lowest_mixture_of_other_formulas": [{"formula": "Ba2TiSi2O8", "space_group": "P4bm", "share_of_atoms": 0.609, "formation_energy_eV_per_atom": -3.291, "structure_is_from": "the Materials Project"}, {"formula": "Ba4Ti13O30", "space_group": "Cmce", "share_of_atoms": 0.245, "formation_energy_eV_per_atom": -3.389, "structure_is_from": "the Materials Project"}, {"formula": "BaTiSi3O9", "space_group": "P-6c2", "share_of_atoms": 0.146, "formation_energy_eV_per_atom": -3.201, "structure_is_from": "the Materials Project"}], "energy_above_that_mixture_meV_per_atom": 70}, "notes_on_the_results": {"notes": ["Through its 9 O, Ba shares edges with 4 Ba, 4 Ti and 3 Si, and corners with 2 Ti and 2 Si. Through its 6 O, Ti shares edges with 4 Ba, and corners with 2 Ba, 2 Ti (Ti–O–Ti 150°) and 4 Si. Through its 4 O, Si shares edges with 3 Ba, and corners with 2 Ba and 4 Ti.", "No moments survive from a start with parallel spins.", "The band gap is indirect, from the zone-boundary point k = (0, 1, 0) to the zone-boundary point k = (0.5, 0.5, 0). The least direct gap lies at the zone-boundary point k = (0.5, 0.5, 0). Here k is in the reciprocal axes of the conventional cell."]}, "run_times": {"relaxation_and_ground_state": ["The learned potential PET-MAD, first guess at the structure, which DFT may not use (16 atoms): 13 s on 4 vCPUs (AMD EPYC).", "r²SCAN single point (16 atoms, 45 k-points, spin-polarised): 15 s on 4 vCPUs (AMD EPYC).", "r²SCAN single point (16 atoms, 192 k-points): 11 s on 16 vCPUs (AMD EPYC).", "r²SCAN relaxation (16 atoms, 45 k-points, 4 steps): 7 s on 16 vCPUs (AMD EPYC).", "r²SCAN single point with band energies (16 atoms, 45 k-points, bands at 119 k-points): 8 s on 16 vCPUs (AMD EPYC).", "r²SCAN single point with band energies, 2 runs (16 atoms, 45 k-points): 13 s (bands at 27 k-points) and 15 s (bands at 52 k-points) on 4 vCPUs (AMD EPYC).", "Together these used 11 vCPU-minutes."]}}